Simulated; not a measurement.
{"formula": "C16H15BrCl3NO2", "space_group": "P-1", "property": "point defect", "of": {"defect": "C vacancy", "site_is_one_of": [["C", "2i", 0.0485, 0.2763, 0.4113], ["C", "2i", 0.0858, 0.04, 0.3566], ["C", "2i", 0.0896, 0.9231, 0.6734], ["C", "2i", 0.1028, 0.6709, 0.6705], ["C", "2i", 0.1632, 0.1315, 0.4068], ["C", "2i", 0.2175, 0.5304, 0.6549], ["C", "2i", 0.2204, 0.7855, 0.6601], ["C", "2i", 0.2283, 0.3807, 0.8612], ["C", "2i", 0.2646, 0.408, 0.7424], ["C", "2i", 0.26, 0.6954, 0.1488], ["C", "2i", 0.2856, 0.2436, 0.9193], ["C", "2i", 0.2871, 0.4887, 0.5538], ["C", "2i", 0.3611, 0.7418, 0.747], ["C", "2i", 0.3603, 0.2958, 0.6879], ["C", "2i", 0.3781, 0.1325, 0.8657], ["C", "2i", 0.4175, 0.1586, 0.7482]]}, "method": {"name": "r²SCAN+rVV10 supercell at one k-point, searched from several starting structures in PBEsol, corrected for its size, and set against HSE06's band edges", "program": "VASP 6.6.1, with our DFT code for the band edges and the permittivity, and pydefect 0.10.1 for the correction"}, "notes": ["Charges from +2 to −2 were calculated, in a supercell of 152 atoms whose images lie 10.9 Å apart. There, at one mean-value k-point, away from Γ, VASP relaxed ten defect structures with PBEsol, and then, with r²SCAN+rVV10, the best at each charge that the defect held. A relaxation stops, often at its first step in the second functional, once it is predicted to gain under 4 meV more in the first or 8 meV in the second, and that gain is counted. One that runs out of steps may have up to 50 meV left. The size correction (after Kumagai and Oba) uses a static permittivity of 3.0 to 3.9 by axis. Of the 16 sites that C has, only three were calculated.", "Only the nearest neighbours are listed, so longer bonds may be left out.", "The remaining notes are on the crystal's structure and ground state.", "In a crystal of molecules, the gap in r²SCAN+rVV10 was typically 35 to 45% narrower than by G₀W₀ in our tests."], "caution": "Some of these results are doubtful; see the notes after them.", "structure": {"cell": {"a": 7.332, "b": 9.922, "c": 12.193, "alpha": 76.22, "beta": 80.75, "gamma": 77.05}, "sites": [["C", "2i", 0.0485, 0.2763, 0.4113], ["C", "2i", 0.0858, 0.04, 0.3566], ["C", "2i", 0.0896, 0.9231, 0.6734], ["C", "2i", 0.1028, 0.6709, 0.6705], ["C", "2i", 0.1632, 0.1315, 0.4068], ["C", "2i", 0.2175, 0.5304, 0.6549], ["C", "2i", 0.2204, 0.7855, 0.6601], ["C", "2i", 0.2283, 0.3807, 0.8612], ["C", "2i", 0.2646, 0.408, 0.7424], ["C", "2i", 0.26, 0.6954, 0.1488], ["C", "2i", 0.2856, 0.2436, 0.9193], ["C", "2i", 0.2871, 0.4887, 0.5538], ["C", "2i", 0.3611, 0.7418, 0.747], ["C", "2i", 0.3603, 0.2958, 0.6879], ["C", "2i", 0.3781, 0.1325, 0.8657], ["C", "2i", 0.4175, 0.1586, 0.7482], ["H", "2i", 0.0191, 0.7311, 0.5011], ["H", "2i", 0.0316, 0.6569, 0.7575], ["H", "2i", 0.1433, 0.3507, 0.3983], ["H", "2i", 0.1458, 0.9967, 0.706], ["H", "2i", 0.1733, 0.9381, 0.3492], ["H", "2i", 0.1564, 0.4631, 0.906], ["H", "2i", 0.2901, 0.7226, 0.8337], ["H", "2i", 0.283, 0.5495, 0.4679], ["H", "2i", 0.3427, 0.9014, 0.5223], ["H", "2i", 0.4024, 0.7007, 0.1584], ["H", "2i", 0.4199, 0.0272, 0.9156], ["H", "2i", 0.4414, 0.8248, 0.7383], ["H", "2i", 0.453, 0.2973, 0.5141], ["H", "2i", 0.4591, 0.6452, 0.7338], ["H", "2i", 0.4885, 0.0741, 0.705], ["O", "2i", 0.314, 0.0898, 0.4481], ["O", "2i", 0.3186, 0.8049, 0.5469], ["N", "2i", 0.3715, 0.3488, 0.5733], ["Br", "2i", 0.235, 0.2014, 0.0811], ["Cl", "2i", 0.1219, 0.7019, 0.2819], ["Cl", "2i", 0.1746, 0.842, 0.0438], ["Cl", "2i", 0.2669, 0.5335, 0.1096]], "relaxed_in": "r²SCAN+rVV10", "starting_structure": "a measured one from the Crystallography Open Database"}, "values": {"stable_charges": null, "transition_levels": null, "formation_energy_with_fermi_level_at_valence_band_top_eV": null, "formation_energy_with_fermi_level_in_mid_gap_eV": null}, "ground_state": {"method": "r²SCAN+rVV10", "program": "our DFT code", "energy_above_hull_meV_per_atom": 257, "magnetic_order": "none"}, "notes_on_the_results": {"notes": ["The band edges are HSE06's, by our DFT code, 2.9 eV apart. Aligned by the mean electrostatic potential, HSE06's valence-band top lies 0.36 eV below r²SCAN+rVV10's, and its conduction-band bottom 0.49 eV above r²SCAN+rVV10's, whose gap is 2.02 eV with the supercell's settings. Unless it is said below, a deep level stays put while those edges move, so its depth changes by that edge's shift.", "The defect's levels aren't settled, since at a charge of −2 a run didn't finish or didn't settle.", "The study goes on without counting those runs of the defect, so none of the numbers below is settled. That leaves no calculated state at a charge of −2, though one there may be stable. It may lie far lower, so any formation energy below may be far too high, and any charge beyond those that were calculated is a guess. The states that are counted give no level in the gap.", "At a charge of 0, one H atom nearby moves 1.7 Å, into the empty site, and then has 1 C at 1.09 Å, while one other H atom moves 1.5 Å, and 3 atoms have between them formed 1 C–H bond of 1.09 Å and 1 C–C bond of 1.51 Å.", "Formation energy, not settled: −0.71 eV with the Fermi level in mid-gap (−0.71 eV at the valence-band top and −0.71 eV at the conduction-band bottom), with a chemical potential, counted from the element at 0 K, of 0.00 eV for C, in equilibrium with elemental C, solid CH₄ from the Materials Project, solid HCl from the Materials Project, solid NH₄Br from the Materials Project and solid NH₄(HCl)₃Cl (structure by analogy). By these energies the crystal can't form from Br₂, Cl₂, H₂, N₂ and O₂ at 1000 K and 1 bar (−1.08 eV for Br, −1.20 eV for Cl, −0.71 eV for H, −1.03 eV for N and −1.10 eV for O), so, of the growths that its competing phases allow, the one that needs the least of those gases is taken, whether or not it is the best. Where the energy is below zero, the defect would form until it had moved the Fermi level. These energies put the crystal 257 meV per atom above its competing phases of other formulas, so it is taken as level with them, which narrows the chemical potentials' range or fixes them.", "At a charge of −2 at least one starting structure didn't settle, or rearranged the whole cell, and is left out. It didn't settle on every site, so a lower one may have been missed.", "The remaining notes are on the crystal's structure and ground state.", "Its volume ends 7% smaller than in the measured structure from which it began. The calculation leaves out thermal and zero-point expansion."], "on_the_method": {"known_error": "This sort of defect wasn't checked systematically, but donors' levels deeper than 0.1 eV were 0.4 eV from measured ones on average, and anion vacancies' 0.6 eV; formation energies were 0.5 eV off for Schottky and Frenkel pairs, nearly all in halides, and a like calculation of neutral oxygen vacancies was 0.8 eV off."}}, "run_times": {"this_property": ["Our DFT code, r²SCAN single point, 2 runs (76 atoms): 6 s (12 k-points) and 18 s (60 k-points) on 16 vCPUs (AMD EPYC).", "Our DFT code, r²SCAN single point with band energies, 4 runs (76 atoms): from 10 s (12 k-points, bands at 15 k-points) to 33 s (12 k-points, bands at 54 k-points) on 16 vCPUs, summing to 80 s.", "Our DFT code, HSE06 single point with band energies (76 atoms, 12 k-points, bands at 2 k-points): 7.5 min on 32 vCPUs (Intel Xeon).", "Our DFT code, r²SCAN DFPT Γ-point phonons, permittivity and Born charges with their ground state (76 atoms, 24 k-points, further k-points of its own for the field's response): 8.3 min on 16 vCPUs (Intel Xeon).", "pydefect, finite-size charge corrections, 7 runs: 2 to 3 s each on 4 vCPUs, summing to 16 s.", "Its runs, timed or not, include those on the perfect crystal, and any on an element, but not those behind its hull of competing phases."]}}